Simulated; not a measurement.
{"formula": "AgZn2GaO4", "space_group": "I-42m", "property": "effective masses", "method": {"name": "r²SCAN without spin–orbit coupling or phonons, as the bare bands' conductivity masses, averaged over each edge's carriers at 300 K", "program": "The DFT code and BoltzTraP2 26.3.1"}, "notes": ["A carrier's mass is the harmonic mean over directions.", "The distance to the next band is the least at one k-point, among the states within 0.1 eV of the edge.", "Coordinates of k are in the reciprocal axes of the conventional cell.", "The remaining notes are on the crystal's structure and ground state.", "r²SCAN puts Cu's and Ag's filled d levels too high, so such a compound's gap is typically 0.8 to 1.5 eV too narrow, and can close."], "caution": "Some of these results are doubtful; see the notes after them.", "values": {"electron_mass_mₑ": 0.2, "electron_masses_by_direction_mₑ": {"in the ab plane": 0.2, "along c": 0.19}, "electron_density_of_states_mass_mₑ": 0.19, "effective_density_of_conduction_states_at_300_K_per_cm3": 2.1e+18, "conduction_bottom_at": "Γ", "distance_to_the_next_conduction_band_eV": 4.98, "hole_mass_mₑ": 3.7, "hole_masses_by_direction_mₑ": {"in the ab plane": 2.8, "along c": 10}, "hole_density_of_states_mass_mₑ": 9.6, "effective_density_of_valence_states_at_300_K_per_cm3": 7.5e+20, "valence_top_at": "near k = (0.34, 0, 1)", "distance_to_the_next_valence_band_eV": 0.35}, "structure": {"cell": {"a": 4.84, "c": 8.59}, "sites": [["Ag", "2a", 0, 0, 0], ["Zn", "4d", 0, 0.5, 0.25], ["Ga", "2b", 0, 0, 0.5], ["O", "8i", 0.209, 0.209, 0.3637]], "relaxed_in": "r²SCAN", "starting_structure": "a calculated one from the Alexandria database"}, "ground_state": {"method": "r²SCAN", "program": "dft", "energy_above_hull_meV_per_atom": 79, "magnetic_order": "none"}, "notes_on_the_results": {"notes": ["The gap of these bands, 0.48 eV, is well under HSE06's with spin–orbit coupling, 1.60, so a light band's mass is probably too light."], "on_the_method": {"known_error": "We have no test on bands as narrow as its holes', whose masses depend strongly on the functional, and whose real carriers often hop as small polarons."}}, "run_times": {"this_property": ["r²SCAN single point with band energies, 3 runs (8 atoms, 245 k-points): from 25 s (bands at 45 k-points) to 28 s (bands at 66 k-points) on 4 vCPUs (Intel Xeon), summing to 79 s.", "r²SCAN single point with band energies, 3 runs (8 atoms, 245 k-points): from 5 s (bands at 276 k-points) to 16 s (bands at 320 k-points) on 16 vCPUs (AMD EPYC), summing to 29 s.", "BoltzTraP2, band interpolation and Boltzmann transport (8 atoms, 4 bands, 407 irreducible k-points): 21 s on 4 vCPUs (AMD EPYC).", "Together these used 14 vCPU-minutes."]}}